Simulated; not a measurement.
{"material": "amorphous SiO₂/largely crystalline HfO₂ with an oxide layer of 50% La and 50% U", "family": "dipole layers between amorphous silica and largely crystalline hafnia", "design": {"dopant": "U", "codopant": "La", "share": 50}, "added_cations_1e14_per_cm2": {"La": 3.63, "U": 3.63}, "method": "Learned potentials made this structure. NEP89 quenched the two films, and PET-MAD relaxed them, and then, with every mass set to 25 u, melted the middle of the stack at 5000 K, held it at 3200 K for 4.5 ps, cooled it to 1400 K in 9 ps and then to 100 K, and relaxed it. r²SCAN at 500 eV (PAW, Γ point, dipole correction) then relaxed it for up to 12 steps, towards 0.12 eV/Å. Atoms tagged 0 stayed where the potentials put them, and those tagged 2 moved as one body. The undoped stacks' and crystalline oxides' values were calculated beforehand in the DFT code, with the same PAW files. A threshold shift is the vacuum step of a blank, which is the same stack with a layer of HfO₂, less this stack's.", "check_against_measurements": "This method missed its check: for six elements, differences between mean shifts were 0.32 V off, where 0.25 was allowed and predicting no change gives 0.44. That supports a large change's direction, and not its size. The other quantities are unchecked. No measured shift was compared for U.", "limits": "There is no silicon channel, gate metal or fixed charge, and the layer was put at the interface by hand. The potentials have no explicit long-range electrostatics. PET-MAD's energies favour large dipoles more than r²SCAN's do, so it probably exaggerates differences between layers. The slab's free faces can set its gap. The melt's height is fixed by an assumed volume for each oxide, which the added thickness mostly repeats.", "note": "This is one small glass. Its step scatters from glass to glass by 0.6 to 1.2 V, depending on the layer, so only the mean of many is a prediction. A state's shares are as the DFT code divides it among the atoms, and another division would give other shares.", "zero_of_the_shifts": "The blank only adds HfO₂ to HfO₂, which should shift nothing, yet its vacuum step lies 0.26 ± 0.05 V from that of the stack with no layer, for an unknown cause. So the zero of these shifts is unsure by about that much, and those from the blank were mostly more negative than the measured ones.", "threshold_shift_of_all_cells_V": {"mean": -0.339, "standard_error": 0.064, "cells": 125, "mean_from_the_stack_with_no_layer": -0.081}, "r2SCAN": {"vacuum_step_hafnia_less_silica_eV": -2.022, "slab_gap_eV": 1.564, "highest_filled_state_shares": {"O": 0.92, "Si": 0.03, "Hf": 0.01, "La": 0.03, "U": 0.01}, "lowest_empty_state_shares": {"O": 0.08, "Si": 0.0, "Hf": 0.0, "La": 0.0, "U": 0.92}, "threshold_shift_V": 0.098, "largest_force_left_eV_per_angstrom": 0.107, "dopants": {"La": {"effective_coordination_number": 5.55, "oxygen_bond_angstrom": 2.436, "share_of_its_oxygens_on_Si": 0.33, "share_of_its_oxygens_on_Hf": 0.62}, "U": {"effective_coordination_number": 5.01, "oxygen_bond_angstrom": 2.043, "share_of_its_oxygens_on_Si": 0.32, "share_of_its_oxygens_on_Hf": 0.37}}, "Si_O_Si_bridges": 42, "oxygens_on_one_Si": 12, "O_O_bonds": 0}, "structure_from_the_learned_potentials": {"cell_angstrom": [10.5, 10.5, 30.0], "elements": "O O O O O Si O Si O O O O Si O Si O Si O Si O O O O Si O Si Si Si O Si O O O Si O Si Si O Si Si O O Si O O Si O Si O O O O O O O Si Si O O O O Si O O O O O O Si O O Si O O O O Hf O Hf Hf Hf Hf O O O O O O O Hf O O O O O O Hf O Hf Hf O O O O O O Hf O O O O Hf O Hf O O O Hf O Hf O O O O Hf O O O O O Hf Hf Hf O O Hf Hf O O Hf O Hf Hf Hf O O O La O La O O O O O O U U U O O O O O La O O La U O", "tags": "11101000101010011001111111101001000111111101001000110011101000000100001011211122222121222121112122121111212211212121222222112212221211111211211211111111111111111111111111", "positions_angstrom": [[4.152, 1.845, 10.263], [2.432, 7.571, 9.647], [3.725, 6.445, 11.604], [7.817, 4.798, 7.97], [0.144, 3.916, 12.114], [1.522, 1.25, 6.219], [5.402, 3.393, 7.713], [4.64, 0.647, 6.35], [6.608, 10.072, 13.12], [2.52, 8.545, 5.399], [4.146, 4.608, 9.77], [1.077, 5.396, 6.7], [4.492, 0.509, 9.493], [9.558, 6.74, 7.931], [8.636, 4.002, 6.814], [9.619, 1.053, 9.52], [2.267, 6.807, 11.028], [3.071, 0.876, 6.105], [10.462, 2.067, 8.572], [2.371, 2.057, 16.142], [1.428, 7.748, 12.016], [7.675, 6.828, 9.701], [0.455, 8.146, 19.132], [0.346, 4.344, 10.565], [8.071, 10.121, 10.966], [1.25, 9.304, 12.517], [6.641, 9.647, 11.536], [1.106, 8.886, 6.116], [8.446, 6.274, 12.169], [4.436, 5.568, 5.718], [0.708, 10.421, 5.656], [0.714, 3.034, 9.693], [4.964, 9.688, 5.716], [10.241, 6.297, 6.512], [1.336, 2.779, 5.613], [6.928, 9.143, 14.449], [4.532, 5.051, 11.304], [5.573, 8.408, 14.933], [0.824, 1.913, 15.609], [9.421, 0.48, 11.057], [1.505, 5.435, 10.647], [9.502, 4.982, 9.95], [2.011, 4.146, 6.246], [0.096, 10.006, 11.575], [1.316, 8.785, 7.743], [4.153, 4.334, 8.198], [0.66, 2.191, 13.982], [5.995, 3.208, 6.188], [0.04, 7.7, 5.734], [4.352, 5.691, 7.339], [0.769, 8.996, 14.06], [5.939, 4.066, 15.808], [7.597, 3.036, 6.083], [9.241, 5.176, 5.844], [3.106, 10.12, 9.393], [9.924, 2.849, 13.094], [7.135, 6.642, 11.207], [9.753, 3.099, 7.555], [6.488, 8.035, 11.622], [5.626, 4.54, 5.324], [3.855, 8.33, 7.638], [4.02, 8.399, 6.008], [4.667, 7.1, 5.272], [5.421, 1.825, 5.584], [1.115, 1.322, 7.764], [5.53, 10.194, 10.499], [2.792, 3.655, 7.599], [5.012, 0.698, 7.934], [2.661, 8.774, 8.66], [3.067, 4.83, 5.204], [8.9, 3.705, 14.034], [8.626, 5.834, 8.899], [2.159, 0.234, 21.105], [7.965, 3.395, 18.841], [2.16, 2.039, 24.795], [7.293, 0.786, 19.474], [2.096, 6.914, 19.38], [9.126, 8.376, 20.966], [7.41, 8.437, 24.368], [2.159, 5.85, 23.273], [0.41, 8.438, 24.371], [0.41, 3.186, 24.37], [7.41, 6.964, 22.98], [9.248, 0.418, 21.165], [0.409, 9.688, 22.786], [0.053, 3.126, 16.39], [0.411, 1.715, 22.98], [5.661, 7.292, 24.794], [0.41, 4.438, 22.788], [5.476, 6.8, 19.173], [9.158, 9.731, 24.741], [3.763, 8.087, 18.976], [2.127, 5.277, 21.017], [3.508, 4.493, 16.016], [9.159, 2.039, 24.794], [9.045, 3.147, 21.101], [3.911, 8.437, 24.371], [7.409, 1.714, 22.98], [3.842, 9.488, 20.629], [5.659, 5.85, 23.272], [9.131, 5.699, 21.102], [7.403, 6.014, 19.179], [5.809, 3.141, 20.659], [4.194, 4.046, 12.487], [2.16, 7.29, 24.796], [5.614, 5.631, 21.049], [5.659, 0.601, 23.27], [9.16, 7.29, 24.796], [5.834, 8.388, 20.396], [0.495, 2.888, 19.402], [3.908, 4.436, 22.789], [0.479, 9.589, 20.643], [7.409, 9.688, 22.784], [4.044, 4.259, 20.656], [3.908, 9.687, 22.787], [3.634, 2.879, 19.291], [2.157, 9.732, 24.744], [2.159, 0.602, 23.271], [0.41, 6.965, 22.981], [9.16, 0.602, 23.269], [5.66, 2.041, 24.795], [5.659, 4.482, 24.746], [5.509, 0.33, 21.166], [2.168, 8.199, 20.949], [7.41, 3.186, 24.371], [3.91, 1.714, 22.981], [9.939, 8.288, 16.593], [3.909, 6.963, 22.984], [7.408, 4.437, 22.787], [2.157, 4.481, 24.747], [7.442, 4.387, 20.563], [9.16, 5.851, 23.271], [7.433, 9.646, 20.622], [5.479, 1.608, 17.29], [8.514, 5.697, 15.985], [4.413, 2.59, 15.914], [5.344, 1.592, 19.339], [9.159, 4.48, 24.744], [0.285, 5.621, 19.143], [9.195, 1.786, 19.551], [5.66, 9.732, 24.743], [0.198, 4.335, 20.719], [9.188, 7.103, 19.457], [3.91, 3.186, 24.372], [7.445, 10.006, 15.754], [8.673, 1.292, 17.448], [4.611, 1.638, 14.327], [4.778, 9.388, 16.905], [6.514, 5.932, 14.054], [1.802, 4.033, 17.658], [10.367, 0.139, 18.938], [4.14, 0.066, 18.974], [5.431, 6.955, 17.163], [1.892, 6.549, 17.255], [2.533, 10.225, 12.511], [3.376, 6.879, 14.719], [9.222, 9.972, 17.12], [1.439, 7.709, 15.555], [8.665, 6.062, 14.149], [9.264, 1.705, 12.141], [6.124, 5.411, 11.271], [0.347, 6.326, 14.698], [8.155, 8.08, 14.172], [0.157, 0.476, 15.927], [8.077, 3.367, 16.5], [3.83, 5.547, 19.117], [2.564, 9.07, 16.284], [3.372, 1.842, 12.384], [4.931, 5.867, 15.255], [8.08, 8.743, 18.672]]}, "structure_after_r2SCAN": {"cell_angstrom": [10.5, 10.5, 30.0], "elements": "O O O O O Si O Si O O O O Si O Si O Si O Si O O O O Si O Si Si Si O Si O O O Si O Si Si O Si Si O O Si O O Si O Si O O O O O O O Si Si O O O O Si O O O O O O Si O O Si O O O O Hf O Hf Hf Hf Hf O O O O O O O Hf O O O O O O Hf O Hf Hf O O O O O O Hf O O O O Hf O Hf O O O Hf O Hf O O O O Hf O O O O O Hf Hf Hf O O Hf Hf O O Hf O Hf Hf Hf O O O La O La O O O O O O U U U O O O O O La O O La U O", "tags": "11101000101010011001111111101001000111111101001000110011101000000100001011211122222121222121112122121111212211212121222222112212221211111211211211111111111111111111111111", "positions_angstrom": [[3.966, 1.912, 10.179], [2.482, 7.552, 9.646], [3.592, 6.454, 11.694], [7.817, 4.798, 7.97], [0.017, 3.856, 12.126], [1.522, 1.25, 6.219], [5.402, 3.393, 7.713], [4.64, 0.647, 6.35], [6.279, 10.057, 12.997], [2.52, 8.545, 5.399], [4.031, 4.643, 9.766], [1.077, 5.396, 6.7], [4.375, 0.575, 9.434], [9.558, 6.74, 7.931], [8.636, 4.002, 6.814], [9.488, 1.064, 9.394], [2.17, 6.836, 11.024], [3.071, 0.876, 6.105], [10.462, 2.067, 8.572], [1.632, 2.056, 16.116], [1.256, 7.821, 11.895], [7.598, 6.813, 9.632], [-0.492, 8.18, 18.924], [0.27, 4.337, 10.595], [7.915, 10.06, 10.897], [1.027, 9.365, 12.392], [6.448, 9.65, 11.424], [1.106, 8.886, 6.116], [8.214, 6.338, 12.123], [4.436, 5.568, 5.718], [0.708, 10.421, 5.656], [0.676, 3.005, 9.753], [4.964, 9.688, 5.716], [10.241, 6.297, 6.512], [1.336, 2.779, 5.613], [6.354, 9.074, 14.305], [4.391, 5.066, 11.302], [4.952, 8.36, 14.678], [0.119, 1.822, 15.539], [9.207, 0.507, 10.907], [1.421, 5.435, 10.694], [9.438, 4.98, 9.988], [2.011, 4.146, 6.246], [-0.045, 10.13, 11.42], [1.316, 8.785, 7.743], [4.153, 4.334, 8.198], [0.081, 2.066, 13.92], [5.995, 3.208, 6.188], [0.04, 7.7, 5.734], [4.352, 5.691, 7.339], [0.33, 9.054, 13.859], [5.137, 4.15, 15.709], [7.597, 3.036, 6.083], [9.241, 5.176, 5.844], [3.009, 10.163, 9.354], [9.526, 2.861, 12.945], [6.953, 6.664, 11.089], [9.753, 3.099, 7.555], [6.25, 8.043, 11.445], [5.626, 4.54, 5.324], [3.855, 8.33, 7.638], [4.02, 8.399, 6.008], [4.667, 7.1, 5.272], [5.421, 1.825, 5.584], [1.115, 1.322, 7.764], [5.391, 10.272, 10.416], [2.792, 3.655, 7.599], [5.012, 0.698, 7.934], [2.661, 8.774, 8.66], [3.067, 4.83, 5.204], [8.411, 3.714, 13.773], [8.626, 5.834, 8.899], [1.215, 0.277, 20.87], [7.065, 3.426, 18.587], [1.188, 2.071, 24.572], [6.381, 0.825, 19.278], [1.154, 6.955, 19.214], [8.156, 8.39, 20.74], [6.437, 8.469, 24.145], [1.186, 5.882, 23.05], [-0.563, 8.47, 24.148], [-0.562, 3.218, 24.147], [6.438, 6.996, 22.757], [8.303, 0.443, 20.949], [-0.564, 9.72, 22.563], [-0.742, 3.011, 16.247], [-0.562, 1.747, 22.758], [4.688, 7.324, 24.571], [-0.562, 4.47, 22.565], [4.505, 6.814, 18.952], [8.185, 9.763, 24.519], [2.824, 8.085, 18.841], [1.174, 5.326, 20.804], [2.699, 4.556, 15.676], [8.186, 2.071, 24.571], [8.088, 3.183, 20.876], [2.938, 8.468, 24.149], [6.436, 1.746, 22.757], [2.892, 9.547, 20.387], [4.686, 5.882, 23.049], [8.18, 5.727, 20.876], [6.458, 6.06, 18.968], [4.876, 3.185, 20.432], [3.988, 4.066, 12.482], [1.187, 7.322, 24.574], [4.641, 5.665, 20.814], [4.686, 0.633, 23.047], [8.187, 7.322, 24.573], [4.94, 8.432, 20.111], [-0.42, 2.931, 19.21], [2.935, 4.468, 22.566], [-0.456, 9.595, 20.462], [6.436, 9.719, 22.562], [3.101, 4.284, 20.443], [2.935, 9.718, 22.564], [2.733, 2.91, 19.044], [1.184, 9.764, 24.522], [1.186, 0.633, 23.048], [-0.563, 6.997, 22.758], [8.187, 0.634, 23.046], [4.687, 2.073, 24.572], [4.686, 4.514, 24.524], [4.54, 0.37, 20.937], [1.202, 8.239, 20.766], [6.437, 3.218, 24.148], [2.937, 1.746, 22.759], [9.211, 8.252, 16.383], [2.937, 6.995, 22.761], [6.435, 4.469, 22.564], [1.184, 4.513, 24.524], [6.5, 4.417, 20.322], [8.187, 5.883, 23.049], [6.502, 9.682, 20.417], [4.732, 1.664, 17.098], [7.929, 5.557, 15.905], [3.61, 2.651, 15.78], [4.442, 1.62, 19.128], [8.186, 4.512, 24.521], [-0.648, 5.652, 18.915], [8.288, 1.816, 19.354], [4.687, 9.764, 24.521], [-0.749, 4.376, 20.501], [8.248, 7.104, 19.238], [2.937, 3.218, 24.149], [6.708, 9.965, 15.642], [7.864, 1.239, 17.268], [3.886, 1.684, 14.231], [4.159, 9.465, 16.643], [5.984, 5.885, 13.981], [0.957, 4.063, 17.481], [9.506, 0.181, 18.782], [3.283, 0.072, 18.7], [4.533, 6.964, 16.931], [1.042, 6.613, 17.065], [2.315, 10.266, 12.502], [2.69, 6.95, 14.529], [8.492, 9.914, 16.996], [0.767, 7.782, 15.405], [8.113, 5.998, 14.08], [8.92, 1.774, 11.906], [5.98, 5.408, 11.224], [-0.275, 6.35, 14.495], [7.585, 8.013, 14.136], [-0.506, 0.361, 15.845], [7.254, 3.245, 16.266], [2.859, 5.543, 18.886], [1.91, 9.108, 16.168], [2.882, 1.952, 12.142], [4.211, 5.886, 14.992], [7.224, 8.8, 18.407]]}, "run_times": ["melt and quench of 2 cells with the learned potential PET-MAD, 64 runs (170 atoms): 2,102 to 7,234 s each on 4 vCPUs (AMD EPYC, Intel Xeon).", "r²SCAN relaxation, 128 runs (170 atoms): 391 to 4,549 s each on 16 vCPUs (AMD EPYC, Intel Xeon).", "HSE06 single point, 4 runs (170 atoms): 601 to 2,364 s each on 16 vCPUs (AMD EPYC, Intel Xeon)."]}